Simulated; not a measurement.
{"formula": "Sr4ZnGa", "space_group": "P4/mmm", "property": "Bader charges", "method": {"name": "r²SCAN+rVV10, with Bader's analysis of the density", "program": "our DFT code", "known_error": "In our tests on over 100 crystals, our DFT code's and VASP's mean charges of an element differed by 0.01 e in the median, and by about 0.3 e at most, in perchlorates, where our DFT code's match a calculation with all the electrons."}, "notes": ["Sites are numbered by element in the order of the structure's list, and are given only where an element's atoms differ by 0.05 e or more.", "A Bader charge is not an oxidation state: in a salt it's usually smaller, and in an alloy it also counts how the atoms share the space.", "Our own script averages the atoms' charges, and gives any maximum of the density on a bond between two like atoms of a non-metal or metalloid to those atoms."], "caution": "Some of these results are doubtful; see the notes after them.", "structure": {"cell": {"a": 3.915, "c": 14.361}, "sites": [["Sr", "2g", 0, 0, 0.3709], ["Sr", "2h", 0.5, 0.5, 0.1301], ["Zn", "1a", 0, 0, 0], ["Ga", "1d", 0.5, 0.5, 0.5]], "relaxed_in": "r²SCAN+rVV10", "starting_structure": "a calculated one from the Alexandria database"}, "values": {"mean_charges_e": null}, "ground_state": {"method": "r²SCAN+rVV10", "program": "our DFT code", "energy_above_hull_meV_per_atom": 18, "magnetic_order": "ferromagnetic"}, "notes_on_the_results": {"notes": ["A run for this analysis departs from the ground state's: a moment differs by 0.56 μB. So one of the two isn't converged, or they are in different states. For that reason its figures, which follow, don't count as the crystal's values.", "Bader charges, in e, as each element's mean: Sr +1.00, Zn −2.05 and Ga −1.96.", "Where an element's atoms differ, their charges by site are: Sr1 +1.08 and Sr2 +0.92.", "The atoms' regions have mean volumes, in Å³, of: Sr 29.4, Zn 52.8 and Ga 49.8.", "The remaining notes are on the crystal's structure and ground state.", "DFT often gives a metal weak moments that the real one lacks, so this one's may not be real."]}, "run_times": {"this_property": ["Our DFT code, r²SCAN+rVV10 single point with Bader charges, 2 runs (6 atoms, 392 k-points, spin-polarised): 78 s to 1.9 min each on 4 vCPUs (AMD EPYC)."]}}